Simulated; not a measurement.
{"formula": "HgCdTe2", "space_group": "P3m1", "property": "point defect", "of": {"defect": "Hg on Cd's site"}, "method": {"name": "HSE06 supercell at one k-point, with the atoms held where r²SCAN+rVV10 left them after a search in PBEsol, and corrected for its size", "program": "VASP 6.6.1, with our DFT code for the band gap and the permittivities, and pydefect 0.10.1 for the correction", "known_error": "This sort of defect wasn't checked systematically, but donors' levels deeper than 0.1 eV were 0.3 eV from measured ones on average, and anion vacancies' 0.5 eV."}, "notes": ["An electron that might trap itself beside it wasn't sought. Only the nearest neighbours are listed, so longer bonds may be left out.", "The remaining notes are on the crystal's structure and ground state.", "With spin–orbit coupling a gap in r²SCAN+rVV10 is usually too narrow, so it needn't be nearer the real one than the gap without."], "caution": "Some of these results are doubtful; see the notes after them.", "structure": {"cell": {"a": 4.606, "c": 7.556}, "sites": [["Hg", "1a", 0, 0, 0], ["Cd", "1b", "1/3", "2/3", 0.4985], ["Te", "1a", 0, 0, 0.3747], ["Te", "1b", "1/3", "2/3", 0.8731]], "relaxed_in": "r²SCAN+rVV10", "starting_structure": "a calculated one from the Open Quantum Materials Database"}, "values": {"host_band_gap_eV": 0.61, "stable_charges": [0], "transition_levels": []}, "ground_state": {"method": "r²SCAN+rVV10", "program": "our DFT code", "energy_above_hull_meV_per_atom": 9, "magnetic_order": "none"}, "notes_on_the_results": {"notes": ["Charges from +2 to −2 were calculated, in a supercell of 48 atoms whose images lie 11.9 Å apart. There, at one mean-value k-point, away from Γ, VASP relaxed 17 defect structures with PBEsol, and then, with r²SCAN+rVV10, the best at each charge that the defect held. A relaxation stops, often at its first step in the second functional, once it is predicted to gain under 4 meV more in the first or 8 meV in the second, and that gain is counted. One that runs out of steps may have up to 50 meV left. The size correction (after Kumagai and Oba) uses a static permittivity of 14.0 to 14.4 by axis, from our DFT code's perturbation theory with r²SCAN. That functional gives this crystal a direct gap of only 0.24 eV, so the permittivity is a rough one, from a coarse k-mesh that avoids the points of high symmetry.", "VASP then ran HSE06 on one of the defect's structures and on the perfect cell, with the atoms held. Those are the states that were stable in r²SCAN or might become so, and the hybrid hasn't tested any other charge. The valence-band top is the perfect cell's highest level, moved by r²SCAN's step from its k-point to the true top, and the gap of 0.6 eV is HSE06's by our DFT code. Spin–orbit coupling is left out, and may narrow that gap by up to a few tenths of an eV.", "The defect is neutral at every Fermi level, with no level found in the gap. No positive state was found to be stable in the gap. No negative state was found to be stable in the gap.", "Counting from the valence-band top, the study from r²SCAN+rVV10's energies, in the same gap, has no level in the gap.", "At a charge of 0, it has 4 Te at 2.83 Å, where Cd had 4 Te at 2.82 Å.", "Another form of this crystal is 5 meV per atom lower, so this one may be unstable to a distortion that this supercell can't hold.", "The remaining notes are on the crystal's structure and ground state.", "In r²SCAN+rVV10, a gap as narrow as this crystal's is often half the real one, or less."]}, "run_times": {"this_property": ["Our DFT code, r²SCAN single point, 2 runs (4 atoms): 4 s (75 k-points) and 8 s (320 k-points) on 4 vCPUs (AMD EPYC).", "Our DFT code, r²SCAN single point with band energies, 4 runs (4 atoms, 196 k-points): from 7 s (bands at 7 k-points) to 11 s (bands at 117 k-points) on 4 vCPUs (AMD EPYC), summing to 35 s.", "Our DFT code, HSE06 single point (4 atoms, 144 k-points): 26 s on 16 vCPUs (AMD EPYC).", "Our DFT code, HSE06 single point with band energies (4 atoms, 144 k-points, bands at 4 k-points): 45 s on 16 vCPUs (AMD EPYC).", "Our DFT code, r²SCAN DFPT permittivity and Born charges with their ground state (4 atoms, 75 k-points): 2.5 min on 4 vCPUs (AMD EPYC).", "Our DFT code, r²SCAN DFPT Γ-point phonons with their ground state (4 atoms, 75 k-points): 6.7 min on 4 vCPUs (AMD EPYC).", "pydefect, finite-size charge corrections, 14 runs: 2 to 4 s each on 4 vCPUs, summing to 35 s.", "Its runs, timed or not, include those on the perfect crystal, and the semilocal search for the defect's structures."]}}